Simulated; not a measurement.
{"formula": "Cs2TlCeF6", "space_group": "Fm-3m", "property": "band gap", "method": {"name": "HSE06, without phonons or spin–orbit coupling", "program": "dft", "known_error": "We have no test on such magnets, and in our tests on 44 magnetic insulators of 3d metals HSE06 missed the measured gap by 0.7 eV on average."}, "notes": ["Spin–orbit coupling, which is left out, may narrow this gap.", "In our tests on 202 insulators with thallium, it took 0.15 eV off the gap in the median, and up to 1.0.", "HSE06's band edges were sought on its k-mesh, at points where the ground state's bands lie at or near their edges, and where its own levels pointed to a narrower gap. So a place that symmetry doesn't fix is usually taken from those bands, and is only rough.", "Coordinates of k are in the reciprocal axes of the conventional cell.", "The remaining notes are on the crystal's structure and ground state.", "r²SCAN+U can choose the wrong magnetic order, or give one to a crystal that really has none."], "caution": "The crystal's structure or ground state is in some doubt; see the notes after the results.", "structure": {"cell": {"a": 9.872}, "sites": [["Cs", "8c", 0.25, 0.25, 0.25], ["Tl", "4a", 0, 0, 0], ["Ce", "4b", 0.5, 0.5, 0.5], ["F", "24e", 0.2686, 0, 0]], "relaxed_in": "r²SCAN+U (U = 1 eV on Ce)", "starting_structure": "a calculated one from the Alexandria database"}, "values": {"band_gap_eV": 3.91, "gap_type": "direct", "valence_top_at": "near k = (0.67, 0, 0)", "conduction_bottom_at": "near k = (0.67, 0, 0)", "least_direct_gap_eV": 3.91, "band_gap_with_spin_orbit_eV": null, "sizes_of_the_largest_moments_within_atomic_spheres_μB": {"Ce": 0.93}}, "ground_state": {"method": "r²SCAN+U", "program": "dft", "energy_above_hull_meV_per_atom": 56, "band_gap_eV": 2.28, "band_gap_with_spin_orbit_eV": 2.11, "magnetic_order": "ferromagnetic", "kind_of_order_is_decided_in_this_method": false}, "notes_on_the_results": {"notes": ["Both edges belong to the majority spin.", "The valence bands are as high at W, to within 0.01 eV.", "HSE06 with spin–orbit coupling isn't set up here for magnets. The change that the coupling makes in r²SCAN+U would leave a gap of 3.73 eV, but what it does to this partly filled shell there needn't hold in HSE06.", "The remaining notes are on the crystal's structure and ground state.", "The magnetic order is undecided, since the lowest states are too close to rank with confidence."]}, "run_times": {"this_property": ["HSE06 single point with band energies (10 atoms, 3×3×3 k-mesh, bands at 3 k-points, spin-polarised): 32 s on 16 vCPUs (AMD EPYC)."]}}